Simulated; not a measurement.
{"property": "how strain changes a hop's barrier", "host": "C54 TiSi2", "formula": "TiSi2", "defect": "an interstitial H", "symbol": "H_i", "method": "Plane-wave PAW DFT in our DFT code, in a supercell of 96 sites with 4×4×4 k-points, Methfessel–Paxton smearing of 0.2 eV and the defect's own symmetry, at 0 K and without vibrations, dispersion or spin–orbit coupling. The starts are the lowest form and the highest saddle of the lowest path for long-range travel that a search with elastic bands had found in r²SCAN, without strain and with an older build. PBEsol relaxed the atoms to 0.005 eV/Å without strain, and to 0.01 at each strain of the series. The saddle, to twice those forces, came from a minimum-mode search on 2×2×2 k-points that tested its curvature and order once but not its ends, and was mostly followed by relaxations across that mode and our own Newton steps along it. r²SCAN and RPBE each moved the atoms again, without strain. Each method has its own lattice and elastic constants, and its cutoff's middle is 510 eV in PBEsol, 570 eV in r²SCAN and 510 eV in RPBE. Each relaxed cell was searched for lower electronic states of that symmetry. A strained one starts from the unstrained structure and magnetic order, so another form may come lower under strain. Dipoles come from the stress less the perfect supercell's, averaged over the defect's own symmetry.", "known_error": "This kind missed its check against measurements. The main methods missed five measured migration volumes, all small and four of them in metals, by 93% of their mean size on average, and one in its sign. PBEsol came within 15% on average of ten activation volumes of diffusion in Cu, Ag, Au and Al, but those are mostly the vacancy's formation. Five interstitials' anisotropies at rest in bcc metals came within 4% on average, though four were measured only as one range. No compound or saddle's anisotropy was checked. The k-mesh suits the barrier and the migration volume, in which its error mostly cancels, but is coarse for each state's own relaxation volume and dipole. ", "definitions": "Strain and stress are positive in tension. The conventional cell's a lies along x and its b in the plane of x and y, and tensors are listed as xx, yy, zz, yz, xz and xy. The elastic dipole is minus the formation energy's slope in the strain, with the atoms' chemical potentials fixed. The relaxation volume is that energy's slope in the pressure, where 1 Å³ is 6.24 meV/GPa. It's the crystal's change of volume at a fixed number of sites. An atom's listed neighbours are only its nearest, and may leave out bonds that are over about a tenth longer. The barrier is the saddle's energy over the lowest form's, which needn't lie beside it, and leaves out the defect's formation. The migration dipole is the saddle's less the mean over the lowest form's orientations, and a positive migration volume means that pressure raises the barrier. Under biaxial strain the crystal is a film on the named plane with a free face, and under uniaxial stress a bar along the named direction with free sides, both by linear elasticity.", "notes": ["In this host the slopes under biaxial strain or uniaxial stress may depend on the k-mesh. In three of eight repeats on a finer k-mesh in non-cubic metals, a single defect's slope under biaxial strain or uniaxial stress moved by 12 to 17%, while its volume held.", "Another form lay within 0.15 eV of the lowest, and could fall below it under strain.", "Another path's top lay within 0.15 eV of this saddle, and could come lower under strain.", "Without strain, one such path runs only along one line, or any equivalent one, and the search found none as low that spreads further."], "host_crystal": {"space_group": "Fddd", "a_b_c_Å": {"PBEsol": [4.76, 8.179, 8.5], "r²SCAN": [4.779, 8.228, 8.52], "RPBE": [4.836, 8.32, 8.61]}, "volume_per_atom_Å3": {"PBEsol": 13.79, "r²SCAN": 13.96, "RPBE": 14.44}, "bulk_modulus_GPa": {"PBEsol": 151, "r²SCAN": 147, "RPBE": 134}, "elastic_constants_in_PBEsol_GPa": {"C11": 336, "C12": 31, "C13": 87, "C22": 338, "C23": 27, "C33": 428, "C44": 76, "C55": 111, "C66": 124}}, "lowest_form": {"structure_in_PBEsol": {"point_group_within_0.04_Å": "1", "in_words": "One H lies between the sites, with 2 Si at 1.79 to 1.81 Å and 2 Ti at 1.82 to 1.84 Å.", "nearest_atoms_Å": ["H 0.00 0.00 0.00", "Si -0.19 -1.40 1.09", "Si 1.10 0.89 -1.12", "Ti -1.37 -0.54 -1.07", "Ti -0.17 1.52 1.02"]}, "Bader_charges_and_volumes_in_PBEsol": "H -0.62 e and 4.2 Å³; the perfect host's Si -0.54 e and 15.6 Å³; the perfect host's Ti +1.08 e and 10.2 Å³", "elastic_dipole_eV": {"PBEsol": [1.8, 2.6, 1.8, -0.3, -0.8, 0.5], "r²SCAN": [1.8, 2.6, 1.7, -0.1, -0.6, 0.4], "RPBE": [1.7, 2.5, 1.7, -0.2, -0.6, 0.4]}, "relaxation_volume_Å3": {"PBEsol": 2.2, "r²SCAN": 2.3, "RPBE": 2.4}}, "saddle": {"structure_in_PBEsol": {"point_group_within_0.04_Å": "2", "in_words": "One H lies between the sites, with 2 Si at 1.66 Å, 1 Ti at 1.79 Å and 2 Ti at 2.36 to 2.37 Å.", "nearest_atoms_Å": ["H 0.00 0.00 0.00", "Si 1.37 -0.88 0.33", "Si -1.37 0.88 0.33", "Ti 0.00 0.00 -1.79", "Ti -1.18 -2.02 0.30", "Ti 1.18 2.03 0.30"]}, "Bader_charges_and_volumes_in_PBEsol": "H -0.78 e and 4.9 Å³", "elastic_dipole_eV": {"PBEsol": [4.5, 3.0, 1.0, 0.0, 0.0, -2.6], "r²SCAN": [4.2, 3.2, 0.9, 0.0, 0.0, -2.4], "RPBE": [4.1, 3.1, 0.9, 0.0, 0.0, -2.3]}, "relaxation_volume_Å3": {"PBEsol": 3.2, "r²SCAN": 3.3, "RPBE": 3.5}}, "hop": {"largest_moves_between_its_ends": "H by (-0.8, -1.0, 0.0) Å", "barrier_eV": {"PBEsol": 0.44, "r²SCAN": 0.39, "RPBE": 0.38}, "migration_dipole_eV": {"PBEsol": [2.7, 0.4, -0.8, 0.0, 0.0, -2.6], "r²SCAN": [2.4, 0.6, -0.8, 0.0, 0.0, -2.4], "RPBE": [2.3, 0.6, -0.8, 0.0, 0.0, -2.3]}, "migration_volume_Å3": {"PBEsol": 0.9, "r²SCAN": 1.0, "RPBE": 1.0}, "slopes_of_the_barrier": {"meV_per_%_of_biaxial_strain": {"(0 0 1)": {"PBEsol": -33, "r²SCAN": -32, "RPBE": -32}}, "meV_per_%_of_strain_under_uniaxial_stress": {"[1 0 0]": {"PBEsol": -28, "r²SCAN": -25, "RPBE": -25}}}, "classical_rates_with_an_assumed_prefactor_of_1e13_per_s": {"at_400_°C": {"log10_of_hops_per_s": {"PBEsol": 9.7, "r²SCAN": 10.1, "RPBE": 10.1}, "factor_at_1_GPa_of_pressure": {"PBEsol": 0.91, "r²SCAN": 0.9, "RPBE": 0.9}, "range_of_the_methods_in_decades": 0.4}}}, "agreement_of_the_methods": "Each of the defect's volumes and slopes has 3 methods. Of the 5 that aren't close to zero, they agree on every sign, and their range is a median 9% of the largest size. With PBEsol in VASP at 600 eV, on the same lattice, elastic constants and k-points, the migration volume is 0.9 Å³ against 0.9, which differs by 0% of the host's volume per atom. Its dipole's components change by up to 0.0 eV and its principal values by 0.0, of at most 4.4.", "series_in_PBEsol": {"hydrostatic_pressure": {"volume_change_%": [-1.5, 0.0, 1.5], "pressure_GPa": [2.35, 0.0, -2.19], "lowest_form": {"mean_distance_from_H_to_its_2_nearest_Si_Å": [1.788, 1.798, 1.808]}, "saddle": {"mean_distance_from_H_to_its_2_nearest_Si_Å": [1.653, 1.661, 1.67]}, "barrier_eV": [0.454, 0.441, 0.428]}, "biaxial_strain_on_(0 0 1)": {"strain_%": [-2.0, -1.0, 0.0, 1.0, 2.0], "stress_GPa": [-7.89, -3.73, 0.0, 3.33, 6.28], "volume_change_per_unit_strain": 1.73, "lowest_form": {"mean_distance_from_H_to_its_2_nearest_Si_Å": [1.774, 1.786, 1.798, 1.81, 1.822]}, "saddle": {"mean_distance_from_H_to_its_2_nearest_Si_Å": [1.638, 1.65, 1.661, 1.673, 1.684]}, "barrier_eV": [0.513, 0.475, 0.441, 0.41, 0.381]}, "uniaxial_stress_along_[1 0 0]": {"strain_%": [-1.0, 0.0, 1.0], "stress_GPa": [-3.27, 0.0, 3.06], "volume_change_per_unit_strain": 0.73, "lowest_form": {"mean_distance_from_H_to_its_2_nearest_Si_Å": [1.795, 1.798, 1.8]}, "saddle": {"mean_distance_from_H_to_its_2_nearest_Si_Å": [1.654, 1.661, 1.668]}, "barrier_eV": [0.47, 0.441, 0.413]}}, "run_times": ["PBEsol relaxation and search for lower states of the perfect supercell, in our DFT code (96 atoms): 94 s on 32 vCPUs (AMD EPYC).", "PBEsol relaxation and search for lower states, in our DFT code (97 atoms): 202 s on 32 vCPUs (AMD EPYC).", "PBEsol relaxations and searches for lower states under strain of the perfect supercell, in our DFT code, 3 runs (96 atoms): 203 to 363 s each on 32 vCPUs (AMD EPYC).", "PBEsol relaxations and searches for lower states under strain, in our DFT code, 3 runs (97 atoms): 358 to 668 s each on 32 vCPUs (AMD EPYC).", "PBEsol saddle search, in our DFT code (97 atoms): 128 s on 32 vCPUs (AMD EPYC).", "PBEsol saddle search and search for lower states, in our DFT code (97 atoms): 229 s on 32 vCPUs (AMD EPYC).", "PBEsol saddle searches and searches for lower states under strain, in our DFT code, 3 runs (97 atoms): 355 to 861 s each on 32 vCPUs (AMD EPYC).", "r²SCAN relaxation and search for lower states of the perfect supercell, in our DFT code (96 atoms): 141 s on 32 vCPUs (AMD EPYC).", "r²SCAN relaxation and search for lower states, in our DFT code (97 atoms): 505 s on 32 vCPUs (Intel Xeon).", "r²SCAN saddle search and search for lower states, in our DFT code (97 atoms): 345 s on 32 vCPUs (AMD EPYC).", "RPBE relaxation and search for lower states of the perfect supercell, in our DFT code (96 atoms): 83 s on 32 vCPUs (AMD EPYC).", "RPBE relaxation and search for lower states, in our DFT code (97 atoms): 206 s on 32 vCPUs (AMD EPYC).", "RPBE saddle search and search for lower states, in our DFT code (97 atoms): 301 s on 32 vCPUs (AMD EPYC)."]}